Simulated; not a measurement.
{"material": "Cmcm VB(010) on I-43d Y₂C₃(100)", "family": "joints between two conductors", "design": {"substrate": "Y2C3", "film": "VB", "fit": 1}, "method": "One abrupt interface between two stoichiometric slabs in vacuum, at 0 K, with the film strained to the substrate. Indices are on the axes of each space group's standard setting. Each crystal was relaxed beforehand in r²SCAN+rVV10 in VASP. The learned potential PET-MAD ranked its faces and endings, and with D3 chose the arrangement, and but for magnetic metals and some other magnets set the film's thinning and inner displacements and each slab's far face, which DFT holds as they are. r²SCAN+rVV10 in our DFT code (PAW, 480 eV, dipole correction) relaxed up to 6 Å on each side of the interface, and the same atoms of each slab alone, for up to three pairs of endings. The values are those of the pair with the highest work of separation less the cost of its two cuts, which is the potential's less what the bare slabs gain in DFT.", "check_against_measurements": {"summary": "The works were compared with published values for 30 pairs. The 6 pairs of solid elements, whose values rest on estimated surface energies, were 0.27 J/m² off (root mean square), but the 24 of a metal on a carbide, nitride or boride, mostly measured as liquid drops and then raised by 28% (the median by which the solid metals' calculated surface energies exceed their liquids' measured surface tensions), were 1.3 J/m² too high on average, and their differences hardly beat predicting none (1.15 against 1.26 J/m²). The work functions of 41 faces, nearly all of elements, were 0.31 eV off, and 0.11 eV too low on average. Works between other compounds, and the distance, are unchecked. About a fifth of the library was added after this comparison: most of its magnets, ordered alloys and semimetals, every crystal of over 24 atoms, and those with Pr, Nd or a noble gas.", "properties": {"work of separation": {"bar": "missed, with an error in a change of 1.18 J/m², against a bar of 0.45 and 1.44 for predicting no change", "least_change_taken_as_resolved": "1.45 J/m²"}, "contact potential": {"bar": "missed, with an error in a change of 0.41 eV, against a bar of 0.30 and 0.82 for predicting no change", "least_change_taken_as_resolved": "0.45 eV"}}}, "warnings": ["Nothing tests how far the two crystals would react in time, or whether this interface could be grown. Other faces, endings or oxygen contents can give very different values."], "substrate": {"formula": "Y2C3", "space_group": "I-43d", "lattice_lengths_A": [8.221, 8.221, 8.221], "face": "(100)", "cells_in_the_ending": 1, "outer_planes_before_relaxing": "C₄, Y₂C at 0.4 Å, Y₂C at 1.7 Å, C₄ at 2.1 Å", "on_the_relaxed_bare_face": "each element's outermost atom lies at a depth of 0.0 Å for C and 0.5 Å for Y", "bare_work_function_eV": 3.71}, "film": {"formula": "VB", "space_group": "Cmcm", "lattice_lengths_A": [3.031, 7.999, 2.955], "face": "(010)", "cells_in_the_ending": 1, "outer_planes_before_relaxing": "V, B at 0.7 Å, B at 1.7 Å, V at 2.4 Å", "on_the_relaxed_bare_face": "each element's outermost atom lies at a depth of 0.0 Å for V and 0.7 Å for B", "note": "The lattice lengths are the unstrained crystal's, and the bare levels the strained film's.", "bare_work_function_eV": 4.29}, "fit": "8 cells of VB(010) on 1 of Y₂C₃(100), with [10-1] along [001], in 67.6 Å² and 156 atoms; the film is strained by −1.7% and −4.1% in the plane and +1.0% along its normal", "values": {"work_of_separation_J_per_m2": 3.12, "shortest_distance_across_A": 1.72, "contact_potential_eV": 0.57}, "standard_errors": {}, "definitions": {"work_of_separation_J_per_m2": "The energy to part the interface into two relaxed slabs, with the film still strained.", "shortest_distance_across_A": "The shortest distance between an atom of the substrate and one of the film.", "contact_potential_eV": "The film's work function less the substrate's, on the bare faces that join."}, "search": ["the learned potential PET-MAD, with D3's dispersion, relaxed 96 placings of 6 pairs of endings, and has a work of separation of 3.55 J/m² for this one", "Y₂C₃ ends, before relaxing and in one cell of its face, in C₄, Y₂C at 0.4 Å, Y₂C at 1.7 Å, C₄ at 2.1 Å", "VB ends, before relaxing and in one cell of its face, in V, B at 0.7 Å, B at 1.7 Å, V at 2.4 Å"], "other_endings": ["in the same DFT with Y₂C₃ ending in C₂, Y₂C at 0.4 Å, Y₂C at 1.7 Å, C₄ at 2.1 Å, which ranks 0.27 J/m² behind: contact potential +1.42 eV and work of separation 2.82 J/m², with a bare work function of 2.86 eV for Y₂C₃ and B–C nearest across (its joined cell's furthest atom, of C, moved 0.95 Å)", "in the same DFT with VB ending in B, V at 0.7 Å, V at 2.3 Å, B at 3.0 Å, which ranks 0.54 J/m² behind: contact potential +1.62 eV and work of separation 2.87 J/m², with a bare work function of 5.33 eV for VB and B–C nearest across (its joined cell's furthest atom, of C, moved 0.62 Å; less sure, for the start of a reaction or of mixing)"], "bonding": "shortest distance across 1.72 Å (B–C, the film's atom first); contacts within 1.17 times their covalent radii and 0.7 Å of both atoms' shortest: B–C 3.0 per nm² at 1.72–1.74 Å, V–C 17.8 per nm² at 1.91–2.65 Å, B–Y 3.0 per nm² at 2.87–2.89 Å, V–Y 5.9 per nm² at 2.89–3.51 Å", "structure": {"cell_A": [[8.221, 0.0, 0.0], [0.0, 8.221, 0.0], [0.0, 0.0, 38.4]], "symbols": "C Y Y Y Y C C C C C C Y Y Y Y C C C C C C Y Y Y Y C C C C C C Y Y Y Y C C C C C C Y Y Y Y C C C C C C Y Y Y Y C C C C C V B B V V B B V V B B V V B B V V B B V V B B V V B B V V B B V V B B V V B B V V B B V V B B V V B B V V B B V V B B V V B B V V B B V V B B V V B B V V B B V V B B V V B B V V B B V V B B V", "substrate_atoms": 60, "positions_from_the_learned_potential_A": [[2.16, 0.07, 7.22], [8.06, 7.52, 7.38], [4.55, 0.44, 7.63], [1.77, 2.4, 8.67], [2.54, 5.71, 8.72], [2.16, 8.15, 8.54], [8.18, 5.58, 8.83], [4.27, 2.48, 8.79], [0.42, 4.34, 8.75], [3.94, 3.76, 8.8], [6.69, 0.07, 9.0], [5.73, 5.91, 9.53], [6.68, 2.55, 9.46], [3.64, 0.37, 10.71], [0.42, 7.83, 10.61], [6.06, 0.14, 10.23], [3.74, 6.12, 10.96], [0.39, 2.1, 10.92], [2.38, 6.24, 11.05], [1.73, 1.9, 11.02], [6.18, 4.11, 11.32], [3.74, 3.71, 11.45], [0.42, 4.54, 11.44], [5.75, 6.55, 12.7], [6.56, 1.68, 12.63], [6.16, 4.12, 12.68], [4.11, 1.69, 13.06], [0.0, 6.53, 13.06], [4.11, 0.36, 13.06], [0.0, 7.86, 13.06], [2.06, 4.11, 13.42], [1.64, 1.64, 13.47], [2.47, 6.58, 13.47], [7.85, 4.54, 14.7], [4.6, 3.73, 14.64], [2.12, 4.17, 14.77], [8.05, 2.17, 15.76], [4.55, 6.12, 15.46], [7.03, 2.08, 14.94], [5.84, 6.11, 15.14], [2.09, 0.0, 15.46], [7.84, 7.84, 15.49], [4.59, 0.38, 15.48], [1.9, 2.51, 16.86], [2.51, 5.84, 16.67], [2.28, 0.06, 16.81], [0.02, 5.89, 16.96], [4.44, 2.38, 16.84], [8.01, 4.72, 17.47], [4.7, 3.57, 17.27], [6.28, 0.02, 17.44], [5.66, 5.74, 17.93], [6.96, 2.51, 18.09], [3.9, 0.25, 18.61], [0.49, 7.92, 18.62], [6.3, 8.2, 18.77], [3.27, 5.89, 19.0], [1.01, 2.23, 19.06], [2.13, 6.18, 19.87], [2.15, 1.8, 19.87], [7.29, 2.98, 31.18], [1.13, 2.98, 30.54], [0.1, 4.01, 29.56], [2.16, 4.01, 28.84], [0.1, 4.01, 27.21], [0.1, 1.95, 26.51], [7.29, 2.98, 25.52], [1.13, 2.98, 24.83], [7.29, 2.98, 23.18], [1.13, 2.99, 22.49], [0.1, 4.0, 21.51], [2.14, 3.99, 20.67], [3.18, 2.98, 31.18], [5.24, 2.98, 30.54], [4.21, 4.01, 29.56], [6.27, 4.01, 28.84], [4.21, 4.01, 27.21], [4.21, 1.95, 26.51], [3.18, 2.98, 25.52], [5.24, 2.98, 24.82], [3.18, 2.99, 23.2], [5.24, 2.98, 22.48], [4.2, 4.02, 21.5], [6.25, 4.02, 20.84], [5.24, 5.04, 31.18], [7.3, 5.04, 30.54], [6.27, 6.06, 29.56], [0.1, 6.06, 28.84], [6.27, 6.06, 27.21], [6.27, 4.01, 26.51], [5.24, 5.04, 25.52], [7.29, 5.04, 24.82], [5.24, 5.04, 23.17], [7.3, 5.04, 22.47], [6.28, 6.07, 21.46], [0.17, 6.02, 20.81], [7.29, 7.09, 31.18], [1.13, 7.09, 30.54], [0.1, 8.12, 29.56], [2.16, 8.12, 28.84], [0.1, 8.12, 27.21], [0.1, 6.06, 26.51], [7.29, 7.09, 25.52], [1.13, 7.09, 24.82], [7.29, 7.09, 23.17], [1.11, 7.08, 22.51], [0.09, 8.1, 21.48], [2.16, 8.11, 20.94], [1.13, 5.04, 31.18], [3.18, 5.04, 30.54], [2.16, 6.06, 29.56], [4.21, 6.06, 28.84], [2.16, 6.06, 27.21], [2.16, 4.01, 26.51], [1.13, 5.04, 25.52], [3.18, 5.04, 24.82], [1.13, 5.02, 23.19], [3.18, 5.02, 22.49], [2.17, 6.05, 21.57], [4.16, 6.05, 20.77], [3.18, 7.09, 31.18], [5.24, 7.09, 30.54], [4.21, 8.12, 29.56], [6.27, 8.12, 28.84], [4.21, 8.12, 27.21], [4.21, 6.06, 26.51], [3.18, 7.09, 25.52], [5.24, 7.09, 24.82], [3.2, 7.09, 23.2], [5.25, 7.1, 22.44], [4.23, 8.14, 21.48], [6.28, 8.13, 20.69], [5.24, 0.93, 31.18], [7.3, 0.93, 30.54], [6.27, 1.95, 29.56], [0.1, 1.95, 28.84], [6.27, 1.95, 27.21], [6.27, 8.12, 26.51], [5.24, 0.92, 25.52], [7.29, 0.92, 24.82], [5.25, 0.92, 23.18], [7.28, 0.92, 22.45], [6.26, 1.96, 21.47], [0.15, 1.96, 20.81], [1.13, 0.93, 31.18], [3.18, 0.93, 30.54], [2.16, 1.95, 29.56], [4.21, 1.95, 28.84], [2.16, 1.95, 27.21], [2.16, 8.12, 26.51], [1.13, 0.92, 25.52], [3.19, 0.93, 24.82], [1.11, 0.92, 23.2], [3.2, 0.93, 22.52], [2.15, 1.95, 21.58], [4.15, 2.0, 20.84]], "relaxed_positions_A": [[2.16, 0.07, 7.22], [8.06, 7.52, 7.38], [4.55, 0.44, 7.63], [1.77, 2.4, 8.67], [2.54, 5.71, 8.72], [2.16, 8.15, 8.54], [8.18, 5.58, 8.83], [4.27, 2.48, 8.79], [0.42, 4.34, 8.75], [3.94, 3.76, 8.8], [6.69, 0.07, 9.0], [5.73, 5.91, 9.53], [6.68, 2.55, 9.46], [3.64, 0.37, 10.71], [0.42, 7.83, 10.61], [6.06, 0.14, 10.23], [3.74, 6.12, 10.96], [0.39, 2.1, 10.92], [2.38, 6.24, 11.05], [1.73, 1.9, 11.02], [6.18, 4.11, 11.32], [3.74, 3.71, 11.45], [0.42, 4.54, 11.44], [5.75, 6.55, 12.7], [6.56, 1.68, 12.63], [6.16, 4.12, 12.68], [4.11, 1.69, 13.06], [0.0, 6.53, 13.06], [4.11, 0.36, 13.06], [0.0, 7.86, 13.06], [2.06, 4.11, 13.42], [1.64, 1.64, 13.47], [2.47, 6.58, 13.47], [7.8, 4.51, 14.71], [4.56, 3.72, 14.7], [2.06, 4.1, 14.77], [7.93, 2.11, 15.52], [4.44, 6.12, 15.43], [6.68, 2.13, 15.1], [5.75, 6.11, 15.16], [2.07, 0.01, 15.43], [7.82, 7.83, 15.51], [4.54, 0.38, 15.5], [1.76, 2.45, 16.75], [2.41, 5.79, 16.71], [2.09, 0.01, 16.78], [-0.06, 5.87, 16.99], [4.25, 2.34, 16.97], [7.89, 4.68, 17.43], [4.52, 3.54, 17.39], [6.21, 0.01, 17.46], [5.59, 5.74, 17.85], [6.81, 2.48, 17.96], [3.78, 0.22, 18.65], [0.4, 7.97, 18.66], [6.2, 8.19, 18.8], [3.18, 5.89, 19.02], [0.96, 2.3, 19.04], [2.07, 6.31, 19.87], [2.05, 1.78, 19.87], [7.21, 3.04, 31.23], [1.05, 3.04, 30.6], [0.02, 4.06, 29.61], [2.07, 4.06, 28.89], [0.02, 4.06, 27.27], [0.02, 2.01, 26.57], [7.21, 3.04, 25.57], [1.05, 3.04, 24.88], [7.21, 3.03, 23.22], [1.05, 3.05, 22.52], [0.02, 4.05, 21.54], [2.07, 4.05, 20.68], [3.1, 3.04, 31.23], [5.16, 3.04, 30.6], [4.13, 4.06, 29.61], [6.18, 4.06, 28.89], [4.13, 4.06, 27.27], [4.13, 2.01, 26.57], [3.1, 3.04, 25.57], [5.15, 3.04, 24.87], [3.1, 3.04, 23.24], [5.16, 3.04, 22.52], [4.12, 4.07, 21.54], [6.17, 4.07, 20.88], [5.16, 5.09, 31.23], [7.21, 5.09, 30.6], [6.18, 6.12, 29.61], [0.02, 6.12, 28.89], [6.18, 6.12, 27.27], [6.18, 4.06, 26.57], [5.16, 5.09, 25.57], [7.21, 5.09, 24.86], [5.16, 5.1, 23.22], [7.21, 5.09, 22.51], [6.18, 6.11, 21.5], [0.08, 6.06, 20.84], [7.21, 7.15, 31.23], [1.05, 7.15, 30.6], [0.02, 8.17, 29.61], [2.07, 8.17, 28.89], [0.02, 8.17, 27.27], [0.02, 6.12, 26.57], [7.21, 7.15, 25.57], [1.04, 7.14, 24.87], [7.2, 7.14, 23.21], [1.03, 7.13, 22.55], [0.0, 8.15, 21.51], [2.08, 8.17, 20.99], [1.05, 5.09, 31.23], [3.1, 5.09, 30.6], [2.07, 6.12, 29.61], [4.13, 6.12, 28.89], [2.07, 6.12, 27.27], [2.07, 4.06, 26.57], [1.04, 5.09, 25.57], [3.1, 5.09, 24.87], [1.04, 5.08, 23.23], [3.1, 5.08, 22.51], [2.08, 6.11, 21.58], [4.07, 6.1, 20.79], [3.1, 7.15, 31.23], [5.16, 7.15, 30.6], [4.13, 8.17, 29.61], [6.18, 8.17, 28.89], [4.13, 8.17, 27.27], [4.13, 6.12, 26.57], [3.1, 7.15, 25.57], [5.16, 7.15, 24.87], [3.11, 7.15, 23.23], [5.16, 7.15, 22.47], [4.15, 8.2, 21.51], [6.19, 8.17, 20.71], [5.16, 0.98, 31.23], [7.21, 0.98, 30.6], [6.18, 2.01, 29.61], [0.02, 2.01, 28.89], [6.18, 2.01, 27.27], [6.18, 8.17, 26.57], [5.16, 0.98, 25.57], [7.21, 0.98, 24.87], [5.16, 0.98, 23.21], [7.2, 0.98, 22.47], [6.18, 2.02, 21.5], [0.07, 2.03, 20.81], [1.05, 0.98, 31.23], [3.1, 0.98, 30.6], [2.07, 2.01, 29.61], [4.13, 2.01, 28.89], [2.07, 2.01, 27.27], [2.07, 8.17, 26.57], [1.04, 0.98, 25.57], [3.1, 0.98, 24.87], [1.03, 0.98, 23.23], [3.12, 0.99, 22.55], [2.07, 2.02, 21.59], [4.07, 2.07, 20.86]], "largest_force_eV_per_A": 0.091}, "run_times": ["structure search with the learned potential PET-MAD and D3 (156 atoms): 945 s on 16 vCPUs (AMD EPYC).", "r²SCAN+rVV10 relaxation of a slab in our DFT code, 8 runs (60 to 156 atoms): 40 to 711 s each on 16 vCPUs (AMD EPYC).", "r²SCAN+rVV10 single point of a slab in our DFT code, 7 runs (60 to 156 atoms): 30 to 285 s each on 16 vCPUs (AMD EPYC, Intel Xeon)."]}